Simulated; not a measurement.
{"series": "H that takes the H off one passivated site (at H112, a dangling bond on Ge, backed by two Si and one Ge) in a stack of SiO₂ on relaxed Si₀.₅Ge₀.₅(001), by that H", "what_changes": "that H", "about": "These values are gathered from the members' own records, and the series may have further members that aren't given here. A pair of members is compared in the methods that have both. The methods disagree on it if two put it in opposite orders, each by more than any stated margin, and it's otherwise too close to tell if one is within that margin. Signs are counted likewise. A percentage is null where the mean size is within the margin. Agreement between methods doesn't show that they're right.", "quantities": [{"quantity": "the barrier from the start, in eV", "methods_and_checks": ["Plane-wave PAW DFT, with waves that fade out about a cutoff of 510 eV and end at 561, the one k-point (¼, ¼, ¼) and 0.01 eV of Gaussian smearing. A learned potential proposed each route, and r²SCAN and HSE06 each relaxed its ends and its elastic band, unless a member's note says otherwise. The other hybrids are single points on HSE06's path, and the other functionals on r²SCAN's. Each member has its own lowest route, so the partner atoms can differ, as well as what the series changes. A route has a start and an end. Each is this route's own local minimum, with the reactants or the products side by side, and their lowest form can lie well under it. A site alone was relaxed once from the clean stack's structure, with no search for lower forms. Against 10 measured activation energies of H₂'s reaction with dangling bonds and of the H's loss, with zero-point terms, HSE06 was 0.35 eV off on average (16% of their size). That missed our marks, but beat predicting no change between like cases. The others' mean misses were: HISS 0.36 eV (17%), r²SCAN 0.39 eV (18%). At the Si and Ge of a channel, its barriers counted from H₂ in the gas were on average 0.33 eV too low (21%), and its energies to free an H atom 0.48 eV too high (18%). Some of the measured barriers count from H₂ dissolved in the oxide, which could move that first error by 0.1 eV (6%) either way. Those are all in Si, SiGe, SiC or SiO₂, and no other material's, passivant's or step's energy was checked. For SiO₂ on relaxed Si₀.₅Ge₀.₅(001), the HSE06 barrier for electrons from Si₀.₅Ge₀.₅ into amorphous SiO₂, as a mean over its interfaces, is 0.82 eV (27%) under one laboratory's measurement. "], "members": [{"member": "H in a bond of the channel, with the charge +1", "note": "The step is Ge–H + H in a bond of the channel → bare Ge + H₂, in a cell of charge +1. In r²SCAN another route's start, with the reactants placed otherwise, lies 0.14 eV under this one's, so the barrier from there is that much higher.", "HSE06": 0.92, "HISS": 1.06, "r²SCAN": 0.92}, {"member": "H in a bond of the channel, with the charge −1", "note": "The step is Ge–H + H in a bond of the channel → bare Ge + H₂, in a cell of charge −1. In HSE06 and r²SCAN H214 starts on Si8 alone, and not midway in a bond. In HSE06 and r²SCAN an atom over 5 Å away moves by over 0.4 Å between the ends, so the energies may include a change in the stack itself.", "HSE06": 1.05, "HISS": 1.25, "r²SCAN": 0.99}, {"member": "a proton on an anion", "note": "The step is Ge–H + H on an anion → bare Ge + H₂, in a cell of charge +1.", "HSE06": 0.43, "HISS": 0.52, "r²SCAN": 0.35}], "agreement": {"margin": 0.05, "all methods": {"on_each_member's_sign": {"agree": 3, "disagree": 0}, "on_each_pair's_order": {"agree": 3, "disagree": 0}}, "HISS against HSE06": {"on_each_member's_sign": {"agree": 3, "disagree": 0}, "on_each_pair's_order": {"agree": 3, "disagree": 0}, "mean_difference": 0.143, "mean_absolute_difference_as_percent_of_the_mean_size": 17.9, "mean_absolute_difference_in_changes_between_members_as_percent_of_their_mean_size": 17.7}, "r²SCAN against HSE06": {"on_each_member's_sign": {"agree": 3, "disagree": 0}, "on_each_pair's_order": {"agree": 3, "disagree": 0}, "mean_difference": -0.0467, "mean_absolute_difference_as_percent_of_the_mean_size": 5.8, "mean_absolute_difference_in_changes_between_members_as_percent_of_their_mean_size": 12.9}}}, {"quantity": "the reverse barrier, in eV", "methods_and_checks": ["Plane-wave PAW DFT, with waves that fade out about a cutoff of 510 eV and end at 561, the one k-point (¼, ¼, ¼) and 0.01 eV of Gaussian smearing. A learned potential proposed each route, and r²SCAN and HSE06 each relaxed its ends and its elastic band, unless a member's note says otherwise. The other hybrids are single points on HSE06's path, and the other functionals on r²SCAN's. Each member has its own lowest route, so the partner atoms can differ, as well as what the series changes. A route has a start and an end. Each is this route's own local minimum, with the reactants or the products side by side, and their lowest form can lie well under it. A site alone was relaxed once from the clean stack's structure, with no search for lower forms. Against 10 measured activation energies of H₂'s reaction with dangling bonds and of the H's loss, with zero-point terms, HSE06 was 0.35 eV off on average (16% of their size). That missed our marks, but beat predicting no change between like cases. The others' mean misses were: HISS 0.36 eV (17%), r²SCAN 0.39 eV (18%). At the Si and Ge of a channel, its barriers counted from H₂ in the gas were on average 0.33 eV too low (21%), and its energies to free an H atom 0.48 eV too high (18%). Some of the measured barriers count from H₂ dissolved in the oxide, which could move that first error by 0.1 eV (6%) either way. Those are all in Si, SiGe, SiC or SiO₂, and no other material's, passivant's or step's energy was checked. For SiO₂ on relaxed Si₀.₅Ge₀.₅(001), the HSE06 barrier for electrons from Si₀.₅Ge₀.₅ into amorphous SiO₂, as a mean over its interfaces, is 0.82 eV (27%) under one laboratory's measurement. "], "members": [{"member": "H in a bond of the channel, with the charge +1", "note": "The step is Ge–H + H in a bond of the channel → bare Ge + H₂, in a cell of charge +1. In r²SCAN another route's start, with the reactants placed otherwise, lies 0.14 eV under this one's, so the barrier from there is that much higher.", "HSE06": 0.82, "HISS": 0.84, "r²SCAN": 0.87}, {"member": "H in a bond of the channel, with the charge −1", "note": "The step is Ge–H + H in a bond of the channel → bare Ge + H₂, in a cell of charge −1. In HSE06 and r²SCAN H214 starts on Si8 alone, and not midway in a bond. In HSE06 and r²SCAN an atom over 5 Å away moves by over 0.4 Å between the ends, so the energies may include a change in the stack itself.", "HSE06": 1.48, "HISS": 1.58, "r²SCAN": 1.39}, {"member": "a proton on an anion", "note": "The step is Ge–H + H on an anion → bare Ge + H₂, in a cell of charge +1.", "HSE06": 0.2, "HISS": 0.19, "r²SCAN": 0.29}], "agreement": {"margin": 0.05, "all methods": {"on_each_member's_sign": {"agree": 3, "disagree": 0}, "on_each_pair's_order": {"agree": 3, "disagree": 0}}, "HISS against HSE06": {"on_each_member's_sign": {"agree": 3, "disagree": 0}, "on_each_pair's_order": {"agree": 3, "disagree": 0}, "mean_difference": 0.0367, "mean_absolute_difference_as_percent_of_the_mean_size": 5.2, "mean_absolute_difference_in_changes_between_members_as_percent_of_their_mean_size": 8.6}, "r²SCAN against HSE06": {"on_each_member's_sign": {"agree": 3, "disagree": 0}, "on_each_pair's_order": {"agree": 3, "disagree": 0}, "mean_difference": 0.0167, "mean_absolute_difference_as_percent_of_the_mean_size": 9.2, "mean_absolute_difference_in_changes_between_members_as_percent_of_their_mean_size": 14.1}}}, {"quantity": "the reaction energy, in eV", "methods_and_checks": ["Plane-wave PAW DFT, with waves that fade out about a cutoff of 510 eV and end at 561, the one k-point (¼, ¼, ¼) and 0.01 eV of Gaussian smearing. A learned potential proposed each route, and r²SCAN and HSE06 each relaxed its ends and its elastic band, unless a member's note says otherwise. The other hybrids are single points on HSE06's path, and the other functionals on r²SCAN's. Each member has its own lowest route, so the partner atoms can differ, as well as what the series changes. A route has a start and an end. Each is this route's own local minimum, with the reactants or the products side by side, and their lowest form can lie well under it. A site alone was relaxed once from the clean stack's structure, with no search for lower forms. Against 10 measured activation energies of H₂'s reaction with dangling bonds and of the H's loss, with zero-point terms, HSE06 was 0.35 eV off on average (16% of their size). That missed our marks, but beat predicting no change between like cases. The others' mean misses were: HISS 0.36 eV (17%), r²SCAN 0.39 eV (18%). At the Si and Ge of a channel, its barriers counted from H₂ in the gas were on average 0.33 eV too low (21%), and its energies to free an H atom 0.48 eV too high (18%). Some of the measured barriers count from H₂ dissolved in the oxide, which could move that first error by 0.1 eV (6%) either way. Those are all in Si, SiGe, SiC or SiO₂, and no other material's, passivant's or step's energy was checked. For SiO₂ on relaxed Si₀.₅Ge₀.₅(001), the HSE06 barrier for electrons from Si₀.₅Ge₀.₅ into amorphous SiO₂, as a mean over its interfaces, is 0.82 eV (27%) under one laboratory's measurement. "], "members": [{"member": "H in a bond of the channel, with the charge +1", "note": "The step is Ge–H + H in a bond of the channel → bare Ge + H₂, in a cell of charge +1. In r²SCAN another route's start, with the reactants placed otherwise, lies 0.14 eV under this one's, so the barrier from there is that much higher.", "HSE06": 0.1, "HISS": 0.22, "r²SCAN": 0.05}, {"member": "H in a bond of the channel, with the charge −1", "note": "The step is Ge–H + H in a bond of the channel → bare Ge + H₂, in a cell of charge −1. In HSE06 and r²SCAN H214 starts on Si8 alone, and not midway in a bond. In HSE06 and r²SCAN an atom over 5 Å away moves by over 0.4 Å between the ends, so the energies may include a change in the stack itself.", "HSE06": -0.43, "HISS": -0.33, "r²SCAN": -0.4}, {"member": "a proton on an anion", "note": "The step is Ge–H + H on an anion → bare Ge + H₂, in a cell of charge +1.", "HSE06": 0.23, "HISS": 0.33, "r²SCAN": 0.05}], "agreement": {"margin": 0.05, "all methods": {"on_each_member's_sign": {"agree": 1, "disagree": 0, "too_close_to_tell": 2}, "on_each_pair's_order": {"agree": 2, "disagree": 0, "too_close_to_tell": 1}}, "HISS against HSE06": {"on_each_member's_sign": {"agree": 3, "disagree": 0}, "on_each_pair's_order": {"agree": 3, "disagree": 0}, "mean_difference": 0.107, "mean_absolute_difference_as_percent_of_the_mean_size": 42.1, "mean_absolute_difference_in_changes_between_members_as_percent_of_their_mean_size": 3.0}, "r²SCAN against HSE06": {"on_each_member's_sign": {"agree": 1, "disagree": 0, "too_close_to_tell": 2}, "on_each_pair's_order": {"agree": 2, "disagree": 0, "too_close_to_tell": 1}, "mean_difference": -0.0667, "mean_absolute_difference_as_percent_of_the_mean_size": 34.2, "mean_absolute_difference_in_changes_between_members_as_percent_of_their_mean_size": 31.8}}}]}